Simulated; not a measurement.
{"material": "amorphous SiO₂/largely crystalline HfO₂ with an oxide layer of 75% Ce and 25% Eu", "family": "dipole layers between amorphous silica and largely crystalline hafnia", "design": {"dopant": "Eu", "codopant": "Ce", "share": 75}, "added_cations_1e14_per_cm2": {"Ce": 5.44, "Eu": 1.81}, "method": "Learned potentials made this structure. NEP89 quenched the two films, and PET-MAD relaxed them, and then, with every mass set to 25 u, melted the middle of the stack at 5000 K, held it at 3200 K for 4.5 ps, cooled it to 1400 K in 9 ps and then to 100 K, and relaxed it. r²SCAN in VASP at 420 eV (PAW, Γ point, dipole correction) then relaxed it for up to 12 steps, towards 0.12 eV/Å. Atoms tagged 0 stayed where the potentials put them, and those tagged 2 moved as one body. A threshold shift is the vacuum step of a blank, which is the same stack with a layer of HfO₂, less this stack's. The learned potential is poor for open 4f shells, so it melted Y in place of Eu, and only the DFT relaxation tells the two apart. There Eu is trivalent, with its 4f electrons held in the core, so their levels are left out of the gap. Our DFT code has no PAW file of Eu, Gd or Yb with 4f in the core, so VASP calculated these cells. The undoped ones are our DFT code's.", "check_against_measurements": "This method missed its check: for six elements, differences between mean shifts were 0.32 V off, where 0.25 was allowed and predicting no change gives 0.44. That supports a large change's direction, and not its size. The other quantities are unchecked. No measured shift was compared for Ce. No measured shift was compared for Eu.", "limits": "There is no silicon channel, gate metal or fixed charge, and the layer was put at the interface by hand. The potentials have no explicit long-range electrostatics. PET-MAD's energies favour large dipoles more than r²SCAN's do, so it probably exaggerates differences between layers. The slab's free faces can set its gap. The melt's height is fixed by an assumed volume for each oxide, which the added thickness mostly repeats.", "note": "This is one small glass. Its step scatters from glass to glass by 0.6 to 1.2 V, depending on the layer, so only the mean of many is a prediction. A state's shares are of its weight inside VASP's PAW spheres, and another division would give other shares.", "zero_of_the_shifts": "The blank only adds HfO₂ to HfO₂, which should shift nothing, yet its vacuum step lies 0.26 ± 0.05 V from that of the stack with no layer, for an unknown cause. So the zero of these shifts is unsure by about that much, and those from the blank were mostly more negative than the measured ones.", "threshold_shift_of_all_cells_V": {"mean": -0.483, "standard_error": 0.062, "cells": 123, "mean_from_the_stack_with_no_layer": -0.203}, "r2SCAN": {"vacuum_step_hafnia_less_silica_eV": -1.593, "slab_gap_eV": 1.571, "highest_filled_state_shares": {"O": 0.9, "Si": 0.0, "Hf": 0.01, "Ce": 0.06, "Eu": 0.02}, "lowest_empty_state_shares": {"O": 0.02, "Si": 0.0, "Hf": 0.0, "Ce": 0.98, "Eu": 0.0}, "threshold_shift_V": 0.211, "largest_force_left_eV_per_angstrom": 1.157, "dopants": {"Ce": {"effective_coordination_number": 5.2, "oxygen_bond_angstrom": 2.25, "share_of_its_oxygens_on_Si": 0.45, "share_of_its_oxygens_on_Hf": 0.59}, "Eu": {"effective_coordination_number": 5.33, "oxygen_bond_angstrom": 2.325, "share_of_its_oxygens_on_Si": 0.58, "share_of_its_oxygens_on_Hf": 0.5}}, "Si_O_Si_bridges": 38, "oxygens_on_one_Si": 20, "O_O_bonds": 0}, "structure_from_the_learned_potentials": {"cell_angstrom": [10.5, 10.5, 29.0], "elements": "O O O O O O O O Si O Si O O O Si O Si O O Si O Si O O Si Si Si O O O Si O O O Si O Si O O O Si O O O O O O O O Si Si Si Si O Si O O O O Si O O Si O Si O Si O O O Si Si Hf O O Hf Hf O O O O Hf O O O O O Hf O Hf O O O O Hf O O Hf O Hf O Hf O O O O O O Hf O O O O Hf Hf Hf O Hf O O Hf O O O Hf O Hf O O O Hf Hf O O Hf O Hf O O O Hf O Hf O O O O Ce O O Ce Ce O Eu O O Ce O O O O O O Ce O Eu Ce", "tags": "00101010110110110010100000011110010101010110100010100010111100111010101121212222121221211112112121121212221122221211212211212212212211211112121111111111111111111111111", "positions_angstrom": [[5.346, 7.885, 5.341], [6.791, 5.822, 5.742], [6.627, 9.257, 12.15], [0.037, 2.566, 6.557], [5.772, 3.661, 11.578], [3.437, 4.273, 7.976], [8.301, 4.362, 12.241], [1.665, 0.792, 5.589], [3.275, 9.123, 16.162], [10.014, 9.893, 9.14], [1.586, 2.216, 6.351], [7.259, 4.962, 9.772], [2.208, 7.967, 15.634], [2.336, 8.826, 7.088], [8.754, 0.499, 9.104], [3.236, 4.603, 14.524], [7.77, 0.373, 6.19], [4.191, 5.452, 5.718], [4.189, 6.618, 13.279], [1.474, 7.513, 7.564], [6.765, 6.114, 12.258], [8.383, 5.905, 6.011], [7.542, 0.557, 7.786], [5.347, 9.317, 7.538], [9.937, 8.491, 5.801], [5.214, 8.133, 8.652], [2.143, 9.734, 5.727], [0.195, 2.85, 11.706], [4.998, 10.361, 10.319], [3.909, 8.153, 9.6], [0.726, 9.099, 10.001], [5.153, 6.782, 7.737], [8.458, 3.424, 7.877], [3.324, 4.545, 11.798], [2.932, 2.97, 8.791], [9.471, 6.456, 13.27], [5.375, 6.476, 6.14], [7.712, 0.189, 10.295], [8.534, 5.994, 7.637], [3.679, 9.122, 12.197], [9.028, 3.075, 6.379], [7.371, 0.285, 16.005], [9.61, 1.849, 9.5], [8.937, 9.77, 5.891], [9.82, 4.544, 9.69], [9.098, 7.178, 5.265], [3.725, 9.862, 5.286], [1.899, 6.135, 6.784], [0.292, 8.978, 11.546], [8.52, 4.809, 8.747], [6.483, 9.692, 10.607], [2.922, 4.879, 6.545], [5.168, 9.394, 5.909], [10.449, 7.977, 7.256], [8.856, 10.162, 16.274], [0.84, 8.941, 5.022], [6.509, 8.36, 9.621], [1.518, 3.248, 9.571], [2.171, 10.055, 10.184], [3.113, 5.454, 13.124], [6.382, 10.398, 5.476], [2.355, 1.893, 7.738], [3.67, 9.416, 10.633], [4.007, 2.667, 9.937], [7.985, 5.753, 13.428], [8.192, 1.866, 5.682], [4.209, 3.192, 11.488], [2.261, 3.598, 5.754], [1.284, 7.741, 9.211], [8.988, 4.465, 5.527], [10.496, 3.105, 10.107], [6.985, 4.728, 11.362], [3.853, 2.363, 23.552], [1.068, 9.371, 18.379], [2.564, 4.116, 23.922], [5.188, 7.421, 18.491], [1.187, 4.115, 22.453], [0.065, 9.365, 22.156], [7.845, 5.858, 21.962], [7.839, 9.36, 21.961], [7.007, 2.086, 18.095], [3.85, 9.363, 23.553], [8.915, 4.077, 17.081], [5.318, 5.864, 22.155], [5.004, 7.613, 23.974], [7.124, 4.126, 20.248], [2.591, 9.363, 21.97], [2.553, 5.924, 16.05], [3.809, 0.395, 19.577], [10.435, 7.608, 18.446], [9.083, 0.419, 19.945], [7.809, 7.612, 23.914], [3.7, 8.85, 17.758], [7.228, 6.709, 14.627], [1.186, 7.616, 22.454], [6.573, 7.556, 20.323], [2.558, 0.613, 23.924], [2.584, 9.312, 19.738], [6.283, 9.201, 18.338], [3.855, 5.863, 23.55], [1.379, 0.612, 20.318], [6.438, 4.115, 22.448], [1.593, 2.037, 18.079], [10.25, 7.616, 23.978], [5.006, 4.114, 23.975], [2.561, 7.616, 23.926], [0.783, 4.884, 15.685], [1.814, 4.108, 20.149], [9.098, 9.363, 23.545], [2.595, 5.867, 21.969], [0.068, 2.366, 22.156], [5.314, 9.365, 22.158], [6.973, 6.313, 18.092], [9.1, 2.364, 23.546], [7.923, 2.242, 19.861], [0.004, 0.68, 18.539], [5.001, 0.614, 23.977], [2.722, 2.204, 19.784], [7.808, 0.616, 23.91], [10.248, 0.614, 23.974], [4.879, 4.218, 17.605], [6.599, 0.624, 20.297], [7.811, 4.117, 23.923], [4.665, 9.021, 15.317], [6.431, 0.615, 22.445], [7.842, 2.372, 21.962], [7.762, 9.377, 19.74], [0.07, 5.866, 22.161], [10.252, 4.113, 23.976], [9.775, 2.628, 19.165], [1.185, 0.615, 22.452], [9.1, 5.862, 23.548], [9.688, 1.096, 16.668], [4.511, 5.459, 19.24], [6.434, 7.615, 22.444], [3.857, 7.742, 20.001], [2.68, 5.99, 19.876], [2.883, 0.206, 16.197], [1.332, 7.577, 20.309], [2.593, 2.361, 21.97], [7.944, 5.977, 19.872], [5.315, 2.365, 22.157], [7.941, 5.769, 16.329], [9.061, 7.831, 19.886], [9.566, 6.813, 16.874], [9.04, 9.447, 17.814], [8.454, 4.547, 14.612], [1.638, 0.973, 12.371], [1.165, 2.52, 14.166], [2.93, 4.12, 17.071], [0.303, 4.168, 17.949], [0.09, 4.394, 13.598], [1.675, 6.282, 18.046], [7.713, 2.52, 16.082], [4.414, 6.3, 16.864], [4.453, 2.744, 18.978], [2.757, 2.31, 15.622], [6.429, 4.314, 16.373], [3.628, 2.055, 12.484], [9.822, 5.577, 19.281], [1.605, 6.09, 13.207], [9.521, 9.291, 15.109], [4.776, 2.267, 16.383], [5.303, 0.668, 17.953], [1.43, 10.251, 13.779], [0.341, 8.252, 13.702], [5.493, 8.172, 13.54]]}, "structure_after_r2SCAN": {"cell_angstrom": [10.5, 10.5, 29.0], "elements": "O O O O O O O O Si O Si O O O Si O Si O O Si O Si O O Si Si Si O O O Si O O O Si O Si O O O Si O O O O O O O O Si Si Si Si O Si O O O O Si O O Si O Si O Si O O O Si Si Hf O O Hf Hf O O O O Hf O O O O O Hf O Hf O O O O Hf O O Hf O Hf O Hf O O O O O O Hf O O O O Hf Hf Hf O Hf O O Hf O O O Hf O Hf O O O Hf Hf O O Hf O Hf O O O Hf O Hf O O O O Ce O O Ce Ce O Eu O O Ce O O O O O O Ce O Eu Ce", "tags": "00101010110110110010100000011110010101010110100010100010111100111010101121212222121221211112112121121212221122221211212211212212212211211112121111111111111111111111111", "positions_angstrom": [[5.346, 7.885, 5.341], [6.791, 5.822, 5.742], [6.474, 9.116, 12.161], [0.037, 2.566, 6.557], [5.734, 3.35, 11.583], [3.437, 4.273, 7.976], [8.346, 3.796, 11.876], [1.665, 0.792, 5.589], [2.519, 8.73, 16.094], [9.963, 9.88, 9.068], [1.586, 2.216, 6.351], [7.203, 4.815, 9.71], [1.531, 7.592, 15.447], [2.336, 8.826, 7.088], [8.702, 0.482, 9.093], [2.761, 4.408, 14.407], [7.77, 0.373, 6.19], [4.191, 5.452, 5.718], [3.829, 6.584, 13.286], [1.474, 7.513, 7.564], [6.621, 5.771, 12.093], [8.383, 5.905, 6.011], [7.542, 0.557, 7.786], [5.347, 9.317, 7.538], [9.937, 8.491, 5.801], [5.214, 8.133, 8.652], [2.143, 9.734, 5.727], [0.285, 2.774, 11.57], [4.984, 10.351, 10.334], [3.888, 8.171, 9.58], [0.69, 9.114, 9.898], [5.153, 6.782, 7.737], [8.458, 3.424, 7.877], [3.319, 4.456, 11.755], [2.932, 2.97, 8.791], [9.092, 6.404, 13.109], [5.375, 6.476, 6.14], [7.696, 0.137, 10.325], [8.534, 5.994, 7.637], [3.485, 9.171, 12.128], [9.028, 3.075, 6.379], [6.638, -0.464, 15.429], [9.587, 1.829, 9.458], [8.937, 9.77, 5.891], [9.837, 4.575, 9.67], [9.098, 7.178, 5.265], [3.725, 9.862, 5.286], [1.899, 6.135, 6.784], [0.264, 9.039, 11.449], [8.52, 4.809, 8.747], [6.45, 9.644, 10.641], [2.922, 4.879, 6.545], [5.168, 9.394, 5.909], [10.449, 7.977, 7.256], [8.133, 9.595, 15.939], [0.84, 8.941, 5.022], [6.504, 8.346, 9.618], [1.494, 3.307, 9.477], [2.126, 10.078, 10.059], [2.835, 5.331, 13.049], [6.382, 10.398, 5.476], [2.355, 1.893, 7.738], [3.615, 9.454, 10.555], [3.974, 2.563, 9.915], [7.591, 5.917, 13.392], [8.192, 1.866, 5.682], [4.127, 3.053, 11.479], [2.261, 3.598, 5.754], [1.269, 7.724, 9.207], [8.988, 4.465, 5.527], [10.488, 3.097, 10.002], [6.967, 4.382, 11.272], [2.923, 1.828, 23.257], [0.195, 8.872, 18.128], [1.634, 3.581, 23.627], [4.343, 6.911, 18.339], [0.258, 3.58, 22.157], [-0.864, 8.83, 21.861], [6.915, 5.323, 21.666], [6.91, 8.825, 21.666], [6.138, 1.482, 17.812], [2.92, 8.828, 23.258], [8.064, 3.497, 16.592], [4.389, 5.329, 21.859], [4.074, 7.078, 23.678], [6.213, 3.58, 19.929], [1.662, 8.828, 21.674], [1.831, 5.524, 15.843], [2.866, -0.093, 19.433], [9.58, 7.113, 18.218], [8.169, -0.109, 19.634], [6.88, 7.077, 23.619], [2.861, 8.332, 17.665], [6.69, 6.716, 14.536], [0.257, 7.081, 22.159], [5.679, 7.018, 20.059], [1.629, 0.078, 23.629], [1.69, 8.78, 19.507], [5.436, 8.676, 18.096], [2.926, 5.328, 23.255], [0.437, 0.124, 20.026], [5.509, 3.58, 22.152], [0.665, 1.615, 17.808], [9.32, 7.081, 23.682], [4.076, 3.579, 23.68], [1.632, 7.081, 23.63], [0.112, 4.475, 15.431], [0.908, 3.59, 19.871], [8.168, 8.828, 23.25], [1.666, 5.332, 21.674], [-0.862, 1.831, 21.861], [4.384, 8.83, 21.862], [6.092, 5.729, 17.85], [8.17, 1.829, 23.251], [7.036, 1.714, 19.573], [-0.897, 0.187, 18.273], [4.072, 0.08, 23.682], [1.771, 1.707, 19.522], [6.878, 0.081, 23.615], [9.319, 0.079, 23.679], [4.094, 3.758, 17.385], [5.677, 0.095, 20.004], [6.881, 3.582, 23.628], [3.94, 8.795, 15.335], [5.502, 0.08, 22.15], [6.912, 1.837, 21.667], [6.884, 8.844, 19.49], [-0.859, 5.331, 21.866], [9.323, 3.578, 23.681], [8.835, 2.117, 18.84], [0.255, 0.08, 22.157], [8.17, 5.327, 23.253], [8.76, 0.596, 16.418], [3.627, 4.921, 19.028], [5.504, 7.08, 22.149], [2.945, 7.19, 19.808], [1.797, 5.459, 19.608], [2.102, -0.227, 16.335], [0.414, 7.056, 20.031], [1.664, 1.826, 21.675], [7.067, 5.429, 19.603], [4.386, 1.83, 21.861], [7.098, 5.227, 16.059], [8.153, 7.292, 19.596], [8.74, 6.152, 16.738], [8.214, 8.897, 17.492], [7.824, 4.524, 14.26], [1.488, 0.808, 12.26], [0.658, 2.214, 13.969], [2.172, 3.686, 16.836], [-0.607, 3.732, 17.616], [-0.419, 4.172, 13.304], [0.832, 5.803, 17.798], [6.713, 1.872, 15.724], [3.638, 5.846, 16.72], [3.51, 2.209, 18.672], [1.93, 1.8, 15.589], [5.579, 3.855, 16.029], [3.425, 1.906, 12.394], [8.928, 5.005, 19.059], [1.258, 5.86, 13.017], [9.079, 8.858, 14.889], [4.043, 1.763, 16.13], [4.354, 0.152, 17.832], [1.279, 10.176, 13.83], [0.098, 8.061, 13.51], [5.072, 8.28, 13.58]]}, "run_times": ["melt and quench of 2 cells with the learned potential PET-MAD, 64 runs (167 atoms): 2,068 to 5,262 s each on 4 vCPUs (AMD EPYC, Intel Xeon).", "r²SCAN relaxation in VASP, 128 runs (167 atoms): 1,281 to 13,931 s each on 16 vCPUs (AMD EPYC, Intel Xeon).", "HSE06 single point in VASP, 4 runs (167 atoms): 1,666 to 3,541 s each on 16 vCPUs (AMD EPYC, Intel Xeon)."]}